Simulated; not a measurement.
{"formula": "TiRh", "space_group": "Pm-3m", "property": "surface energy and work function", "of": {"face": "(1 0 0)", "termination": "half a plane of Rh, with Ti at 1.54 Å beneath it as cut"}, "method": {"name": "r²SCAN on a slab", "program": "dft", "known_error": "In our r²SCAN tests, work functions were 0.2 eV too low on average and up to 0.7 (37 faces of 16 crystals), and five elements' mean surface energies within 21% of measurement; compounds' are untested."}, "notes": ["The surface stress is rough: in our test on one face of a metal, it went from 0.8 to 1.9 N/m with the mesh and the thickness.", "The cut leaves half of one plane on each side, and a face that ends in a whole plane can have very different values.", "The cut breaks 41.9 Ti–Rh (2.68 Å), 31.4 Rh–Rh (3.09 Å) and 10.5 Ti–Ti (3.09 Å) bonds per nm², for the two new faces together.", "The slab is bare and stoichiometric. A learned potential (PET-OMat) chose its cut and starting positions, from which r²SCAN relaxed it. A reconstruction may have been missed, and no other thickness was tried.", "The remaining notes are on the crystal's structure and ground state.", "A real form can lie above another if it is made at high pressure or temperature. DFT can also misrank two forms, as r²SCAN puts rutile above anatase, and hcp Co above bcc."], "values": {"surface_energy_J_per_m2": 2.27, "work_function_eV": 4.1, "tensile_surface_stress_averaged_over_directions_N_per_m": 1.8, "outer_atoms_move_out_from_slab_middle_A": {"Rh": -0.27}}, "structure": {"cell": {"a": 3.09}, "sites": [["Ti", "1a", 0, 0, 0], ["Rh", "1b", 0.5, 0.5, 0.5]], "relaxed_in": "r²SCAN", "starting_structure": "a calculated one from the Materials Project", "slab": {"atoms": 20, "thickness_A": 15.5, "surface_cell": {"a": 4.37, "b": 4.37, "gamma": 90.0}}}, "ground_state": {"method": "r²SCAN", "program": "dft", "energy_above_hull_meV_per_atom": 46, "magnetic_order": "none"}, "notes_on_the_results": {"notes": ["Another cut of this face gives 2.37 J/m², as the mean of its two sides.", "Another cut of this face gives 2.41 J/m².", "The remaining notes are on the crystal's structure and ground state.", "The crystal lies 46 meV per atom above another structure of this formula, one built by analogy with a form of ZrRh, in space group Cmcm."]}, "run_times": {"this_property": ["The learned potential PET-OMat, first guess at the structure, which DFT may not use (2 atoms): 6 s on 4 vCPUs (AMD EPYC).", "The learned potential PET-OMat, screening and relaxations of candidate slabs, 3 runs (at most 112 atoms): from 15 s (1 face) to 49 s (7 faces) on 16 vCPUs (AMD EPYC), summing to 80 s.", "r²SCAN relaxation in a fixed cell, 7 runs (cell with vacuum): from 11 s (10 atoms, 144 k-points, 6 steps) to 32 s (36 atoms, 45 k-points, 5 steps) on 16 vCPUs, summing to 2.5 min.", "r²SCAN single point, 6 runs (cell with vacuum): from 18 s (20 atoms, 169 k-points) to 3.3 min (36 atoms, 104 k-points) on 16 vCPUs, summing to 5.5 min.", "r²SCAN single point, 7 runs: from 9 s (2 atoms, 6,804 k-points) to 45 s (4 atoms, 3,848 k-points) on 4 vCPUs, summing to 2.4 min.", "Together these used 2.7 vCPU-hours.", "These runs were for 7 cuts of its faces together."]}}